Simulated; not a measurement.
{"formula": "La3Pd2CuIn3", "space_group": "P-62m", "property": "surface energy and work function", "of": {"face": "(1 1 -2 1)", "terminations": ["2 Pd, with 2 La at 0.24 Å beneath it as cut", "CuIn, with La at 0.51 Å beneath it as cut"]}, "method": {"name": "r²SCAN on a slab", "program": "dft", "known_error": "In our r²SCAN tests, work functions were 0.2 eV too low on average and up to 0.7 (37 faces of 16 crystals), and five elements' mean surface energies within 21% of measurement; compounds' are untested."}, "notes": ["The surface stress is rough: in our test on one face of a metal, it went from 0.8 to 1.9 N/m with the mesh and the thickness.", "The cut breaks 11.9 La–In (3.39 to 3.48 Å), 7.9 La–Pd (3.12 Å), 5.3 La–La (4.01 Å), 4.0 Cu–In (2.78 Å), 2.6 In–In (3.17 Å), 2.6 Pd–In (3.00 Å) and 1.3 La–Cu (3.20 Å) bonds per nm², for the two new faces together.", "The slab's two sides differ, so its energy and stress are their means, and any pair of numbers is in the order of the terminations.", "The slab is bare and stoichiometric. A learned potential (PET-OMat) chose its cut and starting positions, from which r²SCAN relaxed it, with its middle held. A reconstruction may have been missed, and no other thickness was tried."], "structure": {"cell": {"a": 7.696, "c": 4.19}, "sites": [["La", "3f", 0.416, 0, 0], ["Pd", "2d", "1/3", "2/3", 0.5], ["Cu", "1a", 0, 0, 0], ["In", "3g", 0.7623, 0, 0.5]], "relaxed_in": "r²SCAN", "starting_structure": "a calculated one from the Open Quantum Materials Database", "slab": {"atoms": 36, "thickness_A": 11.3, "surface_cell": {"a": 8.76, "b": 8.76, "gamma": 99.0}}}, "values": {"mean_surface_energy_J_per_m2": 0.97, "work_function_eV": [3.21, 3.69], "mean_tensile_surface_stress_averaged_over_directions_N_per_m": 1.0, "outer_atoms_move_out_from_slab_middle_A": [{"Pd": -0.3}, {"Cu": -0.17, "In": -0.1}]}, "ground_state": {"method": "r²SCAN", "program": "dft", "energy_above_hull_meV_per_atom": 0, "magnetic_order": "none"}, "notes_on_the_results": {"notes": ["Another cut of this face gives 1.02 J/m², as the mean of its two sides."]}, "run_times": {"this_property": ["The learned potential PET-OMat, first guess at the structure, which DFT may not use (9 atoms): 9 s on 4 vCPUs (AMD EPYC).", "The learned potential PET-OMat, screening and relaxations of candidate slabs, 3 runs (at most 112 atoms): from 28 s (1 face) to 3.1 min (10 faces) on 16 vCPUs (AMD EPYC), summing to 4.1 min.", "r²SCAN relaxation in a fixed cell, 4 runs (cell with vacuum): from 19 s (27 atoms, 25 k-points, 4 steps) to 6.7 min (72 atoms, 15 k-points, 6 steps) on 16 vCPUs (AMD EPYC), summing to 8.5 min.", "r²SCAN single point, 5 runs: from 22 s (18 atoms, 104 k-points, cell with vacuum) to 5.4 min (72 atoms, 28 k-points, cell with vacuum) on 16 vCPUs, summing to 12 min.", "r²SCAN single point, 3 runs (9 atoms): from 57 s (1,024 k-points) to 3.2 min (1,127 k-points) on 4 vCPUs (Intel Xeon), summing to 7.2 min.", "Together these used 6.9 vCPU-hours.", "These runs were for 4 cuts of its faces together."]}}